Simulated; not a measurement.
{"formula": "LaNiZr2N4", "space_group": "Cmcm", "property": "orbital make-up of the electronic states", "method": {"name": "r²SCAN, with Löwdin's projections of the states", "program": "our DFT code", "known_error": "In our tests on 61 crystals, our DFT code and VASP agreed within 0.05 eV on a centre and 1 point on a share nine times in ten, but another choice of orbitals often changes a share by 10 to 60% of itself, and typically moves a centre by 0.1 eV, or by 0.3 for an early metal's d and 0.7 for a metal's p."}, "notes": ["Our DFT code projects the states on free atoms' orbitals, made orthogonal by Löwdin's method, and our own script averages over energy, so counts and shares are approximate.", "A shell's centre is the mean energy of the middle 80% of its filled states, over all its element's atoms, and its marks are the means around their 10% and 90% points. Its count includes its share of the bonds, so a formally empty shell has one too.", "What a shell has below the lowest energy that is counted, as in the 2s bands of N, O and F, is left out, so its count can be short.", "Energies are from the Fermi level, and states are counted down to −12 eV. A shell may have gaps between its marks, so its centre is a mean and needn't be a level. Weight in a distant band can pull a mark far out, and the centre too.", "Densities of states are of both spins, and are converged to about 5%, except beside narrow peaks and in dips. Those at the Fermi level are averaged over about 0.1 eV, so beside a steep edge they take in its tail.", "The rest of the states lies in shells that aren't named, such as most elements' outer s, or in no orbital, as between the atoms. Most metals' empty p shells aren't projected on, so their neighbours' counts and shares take in part of that weight.", "The d shell of La is wide enough to take in part of the neighbours' states, so its weight in the filled states and at the Fermi level can be too high.", "The f shell of La is empty in the free atom, so its count is mixed in from other states, and its weight in the filled states and at the Fermi level depends much on the projection.", "The remaining notes are on the crystal's structure and ground state.", "r²SCAN can give a metal moments that are too large, or that the real one lacks, and can choose the wrong order."], "caution": "The crystal's structure or ground state is in some doubt; see the notes after the results.", "structure": {"cell": {"a": 3.292, "b": 11.095, "c": 11.168}, "sites": [["La", "4c", 0, 0.1025, 0.25], ["Ni", "4c", 0, 0.8392, 0.25], ["Zr", "8f", 0, 0.3661, 0.0552], ["N", "4a", 0, 0, 0], ["N", "4c", 0, 0.4373, 0.25], ["N", "8f", 0, 0.2651, 0.6095]], "relaxed_in": "r²SCAN", "starting_structure": "a calculated one from the Alexandria database"}, "values": {"filled_shells": {"La 5d": {"electrons_per_atom": 1.5, "centre_eV": -3.43, "lower_mark_eV": -5.5, "upper_mark_eV": -0.8}, "La 4f": {"electrons_per_atom": 0.3, "centre_eV": -2.22, "lower_mark_eV": -4.8, "upper_mark_eV": -0.4}, "Ni 3d": {"electrons_per_atom": 8.5, "centre_eV": -2.36, "lower_mark_eV": -4.8, "upper_mark_eV": -0.5}, "Zr 4d": {"electrons_per_atom": 2.2, "centre_eV": -3.72, "lower_mark_eV": -5.5, "upper_mark_eV": -1.3}, "N 2p": {"electrons_per_atom": 4.1, "centre_eV": -3.67, "lower_mark_eV": -5.4, "upper_mark_eV": -1.2}}, "states_at_the_fermi_level_per_eV_per_atom": 0.25, "mean_states_per_eV_per_atom_in_ranges_from_the_fermi_level": {"−1.5 to 0 eV": 0.54, "−0.3 to 0 eV": 0.39, "0 to 0.3 eV": 0.2, "0 to 1.5 eV": 0.15}, "shares_at_the_fermi_level_percent": {"Ni 3d": 49, "N 2p": 33, "Zr 4d": 8, "La 5d": 4, "La 4f": 3, "the rest": 4}, "states_at_the_fermi_level_per_eV_per_atom_of_its_element": {"La 5d": 0.078, "La 4f": 0.05, "Ni 3d": 0.97, "Zr 4d": 0.077, "N 2p": 0.16}}, "ground_state": {"method": "r²SCAN", "program": "our DFT code", "energy_above_hull_meV_per_atom": 0, "magnetic_order": "ferromagnetic", "kind_of_order_is_decided_in_this_method": false}, "notes_on_the_results": {"notes": ["Within 1.5 eV of the Fermi level the density of states, per eV and atom and averaged over about 0.1 eV, is highest (0.78) at the lower end of that range. Within 1.5 eV of the Fermi level it is lowest (0.069) at +1.35 eV.", "The remaining notes are on the crystal's structure and ground state.", "The magnetic order is undecided, since the lowest states are too close to rank with confidence."]}, "run_times": {"this_property": ["Our DFT code, r²SCAN single point with density of states (16 atoms, 484 k-points, 2,646-point k-mesh for the density of states, spin-polarised): 2.6 min on 16 vCPUs (AMD EPYC)."]}}